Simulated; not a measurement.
{"formula": "MgZrN2", "space_group": "I4_1/amd", "property": "point defect", "of": {"defect": "O on N's site"}, "method": {"name": "HSE06 supercell at one k-point, with the atoms held where r²SCAN left them after a search in PBEsol, and corrected for its size", "program": "VASP 6.6.1, with our DFT code for the band gap and the permittivities, and pydefect 0.10.1 for the correction", "known_error": "Twenty donors' levels were 0.13 eV from measured ones on average, but the eight deeper than 0.1 eV were 0.3 off and the worst 1.2."}, "notes": ["Charges from +1 to −1 were calculated, in a supercell of 80 atoms whose images lie 10.0 Å apart. There, at one mean-value k-point, away from Γ, VASP relaxed ten defect structures with PBEsol, and then, with r²SCAN, the best at each charge that the defect held. A relaxation stops, often at its first step in the second functional, once it is predicted to gain under 4 meV more in the first or 8 meV in the second, and that gain is counted. One that runs out of steps may have up to 50 meV left. The size correction (after Kumagai and Oba) uses a static permittivity of 42 to 56 by axis.", "Only the nearest neighbours are listed, so longer bonds may be left out.", "A shallow level's depth isn't the hybrid's own, since the model takes its mass and permittivity from the study in r²SCAN."], "caution": "Some of these results are doubtful; see the notes after them.", "values": {"host_band_gap_eV": 1.6, "stable_charges": [1, 0], "transition_levels": [{"charges": "+1/0", "above_valence_band_eV": 1.6, "below_conduction_band_eV": 0.0, "kind": "shallow donor"}]}, "structure": {"origin_choice": 2, "cell": {"a": 4.457, "c": 9.209}, "sites": [["Mg", "4a", 0, 0.75, 0.125], ["Zr", "4b", 0, 0.25, 0.375], ["N", "8e", 0, 0.25, 0.1347]], "relaxed_in": "r²SCAN", "starting_structure": "a calculated one from the Materials Project"}, "ground_state": {"method": "r²SCAN", "program": "our DFT code", "energy_above_hull_meV_per_atom": 0, "magnetic_order": "none"}, "notes_on_the_results": {"notes": ["VASP then ran HSE06 on two of the defect's structures and on the perfect cell, with the atoms held. Those are the states that were stable in r²SCAN or might become so, and the hybrid hasn't tested any other charge. The valence-band top is the perfect cell's highest level, moved by r²SCAN's step from its k-point to the true top, and the gap of 1.6 eV is HSE06's by our DFT code.", "As the Fermi level rises through the gap, the defect's charge goes from +1 to 0. (+1/0) is shallow: no deeper state of its electron was found, and a hydrogen-like model with a calculated band mass of 0.29 free-electron masses binds it by under 0.01 eV. No negative state was found to be stable in the gap.", "Counting from the valence-band top, the study from r²SCAN's energies, in the same gap, has (+1/0) shallow, under 0.01 eV from the conduction-band bottom by a hydrogen-like model.", "At a charge of +1, it has 3 Mg at 2.23 to 2.42 Å and 3 Zr at 2.31 Å, where N had 3 Zr at 2.22 Å and 3 Mg at 2.23 to 2.39 Å.", "In HSE06 some of the charge is in a band at a charge of 0, so that state is left out.", "At a charge of −1 the extra electrons spread widely from each of the search's usual starting structures that settled in PBEsol, whose conduction band lies too low. So four distorted starting structures were relaxed again at a k-point where that band lies 0.55 eV higher. None gave a settled structure with those electrons localised in the gap. A DX centre isn't ruled out.", "These further numbers aren't settled. A state at a charge of 0 isn't counted, since some of the charge is in a band. If it is counted, then by HSE06's own states, at +1 and 0, (+1/0) lies 0.61 eV inside the conduction band. The energy of so spread an electron depends on the cell. At its one k-point, the perfect crystal's lowest empty level lies 0.80 eV above the conduction-band bottom, and the electron gains up to 0.14 eV by exchange with itself.", "The remaining notes are on the crystal's structure and ground state.", "At its size, the gap in r²SCAN is typically 20 to 40% too narrow, by our tests, and can be under half the real one."]}, "run_times": {"this_property": ["Our DFT code, r²SCAN single point (8 atoms, 5×5×5 k-mesh): 2 s on 4 vCPUs (AMD EPYC 9R45).", "Our DFT code, HSE06 single point (8 atoms, 147 k-points): 9.7 min on 16 vCPUs (Intel Xeon).", "Our DFT code, r²SCAN single point with band energies (8 atoms, 245 k-points, bands at 4 k-points): 4 s on 4 vCPUs (Intel Xeon 6975P-C).", "Our DFT code, r²SCAN DFPT Γ-point phonons, permittivity and Born charges with their ground state (8 atoms, 245 k-points, 980-point k-mesh for the density and further k-points of its own for the field's response): 32 s on 16 vCPUs (Intel Xeon).", "pydefect, finite-size charge corrections, 10 runs: 2 s each on 4 vCPUs, summing to 20 s.", "Its runs, timed or not, include those on the perfect crystal, and the semilocal search for the defect's structures."]}}